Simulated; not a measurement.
{"formula": "Pt2MnGe", "space_group": "Cmcm", "property": "electric field gradients and quadrupole couplings", "method": {"name": "r²SCAN", "program": "dft", "known_error": "These runs use the DFT code's usual PAW data, as the ground state did."}, "notes": ["The gradients are for atoms at rest. Vzz is the tensor's principal value of largest size. A coupling is the size of eQVzz/h, for the isotope's tabulated quadrupole moment Q (Stone, IAEA, INDC(NDS)-0833, 2021).", "Spin–orbit coupling is left out, which can move the gradients at and beside Pt. In our tests it moved some heavy elements' by next to nothing, and Bi's in Bi₂Se₃ by over half.", "We haven't compared a gradient at Pt with measurement, so the known error doesn't cover it.", "The gradients are those of the magnetic state, whose order, uneven filling of the orbitals or slight distortion can give a site a gradient or an asymmetry that the structure's symmetry forbids. Where it makes a site's atoms differ, the largest is given. An NQR line leaves out the hyperfine field of that order, which would split it.", "The remaining notes are on the crystal's structure and ground state.", "r²SCAN can give a metal moments that are too large, or that the real one lacks, and can choose the wrong order."], "caution": "Some of these results are doubtful; see the notes after them.", "structure": {"cell": {"a": 3.367, "b": 10.52, "c": 7.067}, "sites": [["Pt", "8f", 0, 0.1277, 0.0427], ["Mn", "4c", 0, 0.4704, 0.25], ["Ge", "4c", 0, 0.7443, 0.25]], "relaxed_in": "r²SCAN", "starting_structure": "a calculated one from the Alexandria database"}, "values": {"sites": {"Pt": {"Vzz_1e21_V_per_m2": 13.3, "asymmetry": 0.5, "Vzz_axis": "along a"}, "Mn": {"Vzz_1e21_V_per_m2": 3.06, "asymmetry": 0.43, "isotope": "55Mn", "quadrupole_coupling_size_MHz": 24.4, "highest_NQR_line_MHz": 7.09}, "Ge": {"Vzz_1e21_V_per_m2": -8.24, "asymmetry": 0.47, "isotope": "73Ge", "quadrupole_coupling_size_MHz": 39.0, "highest_NQR_line_MHz": 6.39}}}, "ground_state": {"method": "r²SCAN", "program": "dft", "energy_above_hull_meV_per_atom": 79, "magnetic_order": "ferromagnetic", "kind_of_order_is_decided_in_this_method": false}, "notes_on_the_results": {"notes": ["By Löwdin's projections in the DFT code, Pt's d orbitals hold 9.07 electrons, and dxy + dx²−y² − (dxz + dyz)/2 − dz² is −0.09, with z along the axis of Vzz. These counts move charge from anions to cations, so they compare only between sites with like neighbours, and to about 0.03 electron. A positive imbalance makes Vzz more positive, but uneven p orbitals, which aren't counted, often outweigh it.", "The gradient at Pt is what is left of large parts that cancel.", "At Mn and Ge, a coarser mesh of k-points may change the gradient by up to a quarter, or by 0.04 × 10²¹ V/m² where it is small.", "The remaining notes are on the crystal's structure and ground state.", "The magnetic order is undecided, since the lowest states are too close to rank with confidence."]}, "run_times": {"this_property": ["r²SCAN single point with electric field gradients (8 atoms, 3,072 k-points, spin-polarised): 54 s on 16 vCPUs (Intel Xeon).", "r²SCAN single point with electric field gradients on a coarser k-mesh as a check (8 atoms, 1,470 k-points, spin-polarised): 25 s on 16 vCPUs (Intel Xeon).", "r²SCAN single point (8 atoms, 800 k-points, spin-polarised): 35 s on 16 vCPUs (AMD EPYC).", "Together these used 30 vCPU-minutes."]}}